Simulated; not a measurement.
{"formula": "C13H11ClN2O2", "space_group": "P2_1", "property": "orbital make-up of the electronic states", "method": {"name": "r²SCAN+rVV10, with Löwdin's projections of the states", "program": "our DFT code", "known_error": "In our tests on 61 crystals, our DFT code and VASP agreed within 0.05 eV on a centre and 1 point on a share nine times in ten, but another choice of orbitals often changes a share by 10 to 60% of itself, and typically moves a centre by 0.1 eV, or by 0.3 for an early metal's d and 0.7 for a metal's p."}, "notes": ["Our DFT code projects the states on free atoms' orbitals, made orthogonal by Löwdin's method, and our own script averages over energy, so counts and shares are approximate.", "A shell's centre is the mean energy of the middle 80% of its filled states, over all its element's atoms, and its marks are the means around their 10% and 90% points. Its count includes its share of the bonds, so a formally empty shell has one too.", "What a shell has below the lowest energy that is counted, as in the 2s bands of N, O and F, is left out, so its count can be short.", "Energies are from the valence-band top, and states are counted down to −12 eV. A shell may have gaps between its marks, so its centre is a mean and needn't be a level. Weight in a distant band can pull a mark far out, and the centre too.", "The shares of the highest filled and the lowest empty state are means over any states that are degenerate with them. Those within 0.3 eV can differ, since a flatter band nearby can outweigh that state.", "The rest of the states lies in shells that aren't named, such as most elements' outer s, or in no orbital, as between the atoms.", "The remaining notes are on the crystal's structure and ground state.", "In a crystal of molecules, the gap in r²SCAN+rVV10 was typically 35 to 45% narrower than by G₀W₀ in our tests."], "structure": {"cell": {"a": 8.626, "b": 6.559, "c": 10.96, "beta": 112.16}, "sites": [["C", "2a", 0.0088, 0, 0.1142], ["C", "2a", 0.0381, 0.9951, 0.8991], ["C", "2a", 0.0643, 0.4984, 0.0247], ["C", "2a", 0.0778, 0.7841, 0.4592], ["C", "2a", 0.1795, 0.9921, 0.179], ["C", "2a", 0.19, 0.4908, 0.2955], ["C", "2a", 0.2037, 0.6189, 0.5157], ["C", "2a", 0.2135, 0.9855, 0.9712], ["C", "2a", 0.2389, 0.4971, 0.0942], ["C", "2a", 0.2542, 0.495, 0.4405], ["C", "2a", 0.275, 0.6096, 0.6627], ["C", "2a", 0.2827, 0.9795, 0.1063], ["C", "2a", 0.3022, 0.4917, 0.2289], ["H", "2a", 0.0316, 0.2575, 0.5152], ["H", "2a", 0.0349, 0.7971, 0.3529], ["H", "2a", 0.0735, 0.5053, 0.8315], ["H", "2a", 0.1322, 0.9285, 0.5065], ["H", "2a", 0.1897, 0.6845, 0.7011], ["H", "2a", 0.2364, 0.9932, 0.2857], ["H", "2a", 0.2985, 0.4535, 0.6996], ["H", "2a", 0.3216, 0.5001, 0.0405], ["H", "2a", 0.3935, 0.6933, 0.7023], ["H", "2a", 0.4171, 0.9663, 0.1554], ["H", "2a", 0.4362, 0.4927, 0.284], ["O", "2a", 0.3127, 0.0922, 0.8131], ["O", "2a", 0.4364, 0.8388, 0.9399], ["N", "2a", 0.0251, 0.4892, 0.2337], ["N", "2a", 0.3282, 0.9725, 0.9022], ["Cl", "2a", 0.4157, 0.3185, 0.5145]], "relaxed_in": "r²SCAN+rVV10", "starting_structure": "a measured one from the Crystallography Open Database"}, "values": {"filled_shells": {"C 2p": {"electrons_per_atom": 2.7, "centre_eV": -5.08, "lower_mark_eV": -9.3, "upper_mark_eV": -1.4}, "H 1s": {"electrons_per_atom": 0.7, "centre_eV": -5.4, "lower_mark_eV": -9.2, "upper_mark_eV": -3.4}, "O 2p": {"electrons_per_atom": 4.3, "centre_eV": -4.13, "lower_mark_eV": -8.8, "upper_mark_eV": -1.8}, "N 2p": {"electrons_per_atom": 2.7, "centre_eV": -5.42, "lower_mark_eV": -9.3, "upper_mark_eV": -1.0}, "Cl 3p": {"electrons_per_atom": 5.1, "centre_eV": -3.3, "lower_mark_eV": -6.6, "upper_mark_eV": -1.4}}, "shares_within_0.3_eV_of_the_valence_band_top_percent": {"C 2p": 70, "Cl 3p": 18, "H 1s": 8, "N 2p": 2, "the rest": 1}, "shares_within_0.3_eV_of_the_conduction_band_bottom_percent": {"O 2p": 39, "C 2p": 31, "N 2p": 26, "H 1s": 1, "the rest": 3}, "shares_of_the_highest_filled_state_percent": {"C 2p": 72, "Cl 3p": 18, "H 1s": 7, "N 2p": 1, "the rest": 1}, "shares_of_the_lowest_empty_state_percent": {"O 2p": 39, "C 2p": 32, "N 2p": 25, "H 1s": 1, "the rest": 3}}, "ground_state": {"method": "r²SCAN+rVV10", "program": "our DFT code", "energy_above_hull_meV_per_atom": 372, "magnetic_order": "none"}, "run_times": {"this_property": ["Our DFT code, r²SCAN+rVV10 single point with density of states (58 atoms, 48 k-points, 378-point k-mesh for the density of states): 3.1 min on 16 vCPUs (AMD EPYC)."]}}